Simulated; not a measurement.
{"material": "amorphous TaYO₄ on GaN", "family": "amorphous insulators on GaN and silicon carbide", "design": {"channel": "GaN", "host": "Y", "guest": "Ta", "share": 0.5, "nitrogen": 0}, "what": "one cell of amorphous TaYO₄", "formula": "Ta16Y16O64", "method": "Quenched from the melt with the learned potential PET-MAD, which also gave the vibrations, and relaxed with its cell in r²SCAN (our DFT code). The gap with vibrations is from one snapshot, so its difference from the gap at rest is noisy. A gap is at Γ. It passes over one filled level for every 20 anions, and up to as many empty ones that are spread over fewer than ten atoms. The optical permittivity is from r²SCAN in VASP.", "check_against_measurements": {"summary": "Barriers for holes were compared with 18 photoemission values from three groups, mostly of simple oxides on GaN. A change of insulator within one group's values was 0.63 eV off, against 1.03 eV for predicting no change, but among the metal oxides alone it was hardly better than predicting no change. Barriers for electrons failed the same check (1.6 eV off, no better than no change), and oxynitrides, the interface's own dipole and the other properties are unchecked.", "properties": {"barrier for holes": {"bar": "missed, with an error in a change of 0.63 eV, where 0.5 was allowed and predicting no change gives 1.03", "least_change_taken_as_resolved": "0.65 eV"}}, "failed": {"barrier for electrons": "an error in a change of 1.63 eV, against a bar of 0.50 and 1.60 for predicting no change"}}, "known_limit": "Against 12 measured cases on GaN and SiC, ten of this method's conduction edges were within about 0.8 eV, as often high as low. MgO's was about 3 eV too low, and that of an oxide of Al and Ti 1.5 eV too high. So a change in the barrier for electrons between insulators was no better than predicting none.", "caveats": ["By our own rule, a cell is partly crystallised if its cations' strongest Bragg peak is over half a perfect crystal's. Glassy ones have 0.15 to 0.4 of it, and some lie between.", "The hybrid's gaps of these glasses can miss those of real films by about 2 eV either way. Silica's is 9.9 eV against a measured 8.9 (Afanas'ev and Stesmans, 2000), and MgO's barriers on GaN are 2.3 eV for holes and 0.1 for electrons, against a measured 1.2 and 2.8 (Supardan and colleagues, 2019)."], "quench_ps": 14.4, "partly_crystallised": false, "density_g_cm3": 6.134, "optical_permittivity_zz": 3.623, "gap_ev": {"r2scan": 4.217, "hse06": 5.28, "dielectric_dependent_pbe0": 6.288, "dielectric_dependent_pbe0_with_vibrations": 6.096}, "cations": {"Ta": {"anions_around": 5.375, "median_bond_angstrom": 1.952}, "Y": {"anions_around": 6.812, "median_bond_angstrom": 2.324}}, "largest_force_left_ev_angstrom": 0.046, "structure_from_learned_potential": {"lattice_angstrom": [[11.286, 0.0, 0.0], [0.0, 11.286, 0.0], [0.0, 0.0, 11.286]], "sites_fractional": [["O", 0.6705, 0.0221, 0.9855], ["Ta", 0.1841, 0.2412, 0.8374], ["O", 0.9369, 0.4911, 0.1371], ["O", 0.369, 0.4542, 0.7481], ["Y", 0.3838, 0.3336, 0.2838], ["O", 0.8749, 0.4612, 0.8676], ["O", 0.4539, 0.7389, 0.6006], ["Y", 0.167, 0.4283, 0.4691], ["O", 0.0825, 0.85, 0.4458], ["O", 0.5243, 0.478, 0.3102], ["O", 0.2732, 0.2515, 0.1454], ["O", 0.7693, 0.4705, 0.3599], ["O", 0.9502, 0.7573, 0.7299], ["O", 0.3239, 0.272, 0.913], ["Ta", 0.8386, 0.8347, 0.819], ["Ta", 0.7754, 0.9427, 0.1002], ["O", 0.7104, 0.2944, 0.953], ["O", 0.479, 0.6752, 0.074], ["Y", 0.3719, 0.2212, 0.5724], ["O", 0.7183, 0.6693, 0.6581], ["O", 0.815, 0.6817, 0.2676], ["O", 0.4129, 0.0846, 0.2396], ["Y", 0.4525, 0.5712, 0.4875], ["Y", 0.4987, 0.3479, 0.8638], ["Ta", 0.7564, 0.5599, 0.7956], ["O", 0.2013, 0.8919, 0.6315], ["O", 0.1028, 0.5047, 0.648], ["O", 0.8245, 0.9133, 0.528], ["O", 0.6829, 0.0699, 0.6406], ["O", 0.6761, 0.0776, 0.2201], ["O", 0.6642, 0.8393, 0.1469], ["O", 0.8959, 0.9976, 0.7792], ["Y", 0.3325, 0.0915, 0.0409], ["Ta", 0.6599, 0.1848, 0.0612], ["O", 0.5323, 0.2042, 0.4354], ["Y", 0.593, 0.6857, 0.2319], ["O", 0.3646, 0.3947, 0.4864], ["O", 0.0114, 0.2579, 0.1886], ["Y", 0.9073, 0.8159, 0.3695], ["Y", 0.9687, 0.3743, 0.7248], ["O", 0.615, 0.461, 0.5413], ["O", 0.5588, 0.9341, 0.4108], ["O", 0.7779, 0.6913, 0.8951], ["O", 0.2204, 0.259, 0.3709], ["Y", 0.9013, 0.341, 0.0281], ["O", 0.1995, 0.2532, 0.6732], ["O", 0.6854, 0.8766, 0.7671], ["O", 0.8757, 0.954, 0.2362], ["Y", 0.8738, 0.1467, 0.285], ["Ta", 0.8531, 0.065, 0.6112], ["Y", 0.6262, 0.8485, 0.5768], ["O", 0.8486, 0.2274, 0.6788], ["O", 0.9023, 0.6443, 0.4857], ["Y", 0.6813, 0.2763, 0.5823], ["O", 0.2224, 0.6208, 0.4619], ["Ta", 0.2417, 0.6464, 0.2888], ["Y", 0.0831, 0.7053, 0.5892], ["O", 0.5248, 0.236, 0.7089], ["Ta", 0.5445, 0.0724, 0.3304], ["O", 0.8489, 0.1178, 0.0666], ["Ta", 0.1404, 0.0007, 0.4977], ["Ta", 0.1472, 0.1823, 0.2337], ["O", 0.4027, 0.685, 0.324], ["O", 0.1311, 0.4112, 0.8538], ["Y", 0.0106, 0.0485, 0.9566], ["Ta", 0.3485, 0.8305, 0.6916], ["O", 0.8875, 0.8821, 0.9843], ["Ta", 0.9322, 0.5533, 0.2854], ["Ta", 0.2347, 0.5338, 0.7888], ["Ta", 0.6614, 0.4155, 0.2338], ["O", 0.8154, 0.4675, 0.6457], ["O", 0.2407, 0.6807, 0.7026], ["O", 0.615, 0.4973, 0.8299], ["O", 0.0136, 0.2315, 0.8916], ["Ta", 0.3508, 0.7507, 0.0174], ["O", 0.0007, 0.4341, 0.3831], ["O", 0.3813, 0.9097, 0.0497], ["Y", 0.5811, 0.0476, 0.8013], ["O", 0.6737, 0.5279, 0.1255], ["O", 0.0678, 0.0772, 0.3538], ["O", 0.2371, 0.7311, 0.1418], ["O", 0.0591, 0.6662, 0.2909], ["Ta", 0.7462, 0.5726, 0.5149], ["O", 0.2551, 0.4872, 0.2642], ["O", 0.3734, 0.8059, 0.8498], ["O", 0.6357, 0.6817, 0.443], ["O", 0.2717, 0.611, 0.9286], ["O", 0.2913, 0.0632, 0.4912], ["O", 0.0276, 0.075, 0.5921], ["O", 0.7723, 0.2905, 0.1835], ["O", 0.5151, 0.1678, 0.9656], ["O", 0.8085, 0.1581, 0.4642], ["O", 0.1427, 0.0585, 0.1139], ["O", 0.4549, 0.9635, 0.6819], ["O", 0.1923, 0.0774, 0.8806], ["O", 0.5519, 0.2879, 0.1672]]}, "structure_after_r2scan": {"lattice_angstrom": [[11.257, -0.004, -0.199], [-0.004, 11.493, -0.079], [-0.199, -0.079, 11.182]], "sites_fractional": [["O", 0.6685, 0.0207, 0.9838], ["Ta", 0.1856, 0.2468, 0.8376], ["O", 0.9334, 0.4871, 0.1403], ["O", 0.3701, 0.4632, 0.7643], ["Y", 0.388, 0.334, 0.2879], ["O", 0.8767, 0.46, 0.8725], ["O", 0.4555, 0.7327, 0.6005], ["Y", 0.1724, 0.4306, 0.4724], ["O", 0.0699, 0.8505, 0.4423], ["O", 0.5275, 0.4739, 0.3101], ["O", 0.274, 0.2485, 0.151], ["O", 0.7706, 0.4728, 0.3596], ["O", 0.9555, 0.7638, 0.7266], ["O", 0.3269, 0.276, 0.917], ["Ta", 0.8414, 0.8347, 0.8154], ["Ta", 0.7763, 0.9428, 0.0981], ["O", 0.7087, 0.2886, 0.9495], ["O", 0.4765, 0.6847, 0.0728], ["Y", 0.363, 0.2187, 0.563], ["O", 0.7189, 0.6699, 0.66], ["O", 0.8132, 0.6768, 0.2645], ["O", 0.418, 0.0792, 0.2371], ["Y", 0.4574, 0.5694, 0.4868], ["Y", 0.5028, 0.3463, 0.8619], ["Ta", 0.7606, 0.5612, 0.799], ["O", 0.2012, 0.8854, 0.6287], ["O", 0.1044, 0.507, 0.6492], ["O", 0.8161, 0.9157, 0.5299], ["O", 0.6812, 0.0757, 0.6453], ["O", 0.6787, 0.0769, 0.2155], ["O", 0.6719, 0.8374, 0.1487], ["O", 0.8938, 0.0003, 0.7778], ["Y", 0.3334, 0.0961, 0.0413], ["Ta", 0.6605, 0.1825, 0.0597], ["O", 0.5279, 0.2049, 0.4331], ["Y", 0.5984, 0.6822, 0.228], ["O", 0.3697, 0.3976, 0.4918], ["O", 0.0148, 0.2575, 0.1925], ["Y", 0.8899, 0.8177, 0.3712], ["Y", 0.9692, 0.377, 0.7255], ["O", 0.6229, 0.4608, 0.5408], ["O", 0.5632, 0.937, 0.4081], ["O", 0.7871, 0.6953, 0.8951], ["O", 0.2308, 0.2557, 0.3803], ["Y", 0.9006, 0.3385, 0.0297], ["O", 0.1989, 0.258, 0.6717], ["O", 0.6871, 0.8785, 0.7646], ["O", 0.8779, 0.9563, 0.2378], ["Y", 0.8757, 0.1463, 0.2849], ["Ta", 0.8482, 0.066, 0.6122], ["Y", 0.6198, 0.8449, 0.5758], ["O", 0.8504, 0.2326, 0.668], ["O", 0.9034, 0.6455, 0.4831], ["Y", 0.673, 0.2713, 0.5789], ["O", 0.227, 0.619, 0.4623], ["Ta", 0.244, 0.6404, 0.2884], ["Y", 0.0829, 0.7054, 0.5838], ["O", 0.5182, 0.2356, 0.7046], ["Ta", 0.5521, 0.073, 0.3289], ["O", 0.8487, 0.1183, 0.0666], ["Ta", 0.1339, 0.9957, 0.5001], ["Ta", 0.1495, 0.1795, 0.2378], ["O", 0.4065, 0.6773, 0.3243], ["O", 0.1338, 0.4127, 0.8551], ["Y", 0.0103, 0.054, 0.9537], ["Ta", 0.3496, 0.8227, 0.6903], ["O", 0.8892, 0.8882, 0.9819], ["Ta", 0.9335, 0.5535, 0.2886], ["Ta", 0.2315, 0.5378, 0.7909], ["Ta", 0.6618, 0.4134, 0.2316], ["O", 0.8266, 0.4813, 0.6498], ["O", 0.244, 0.6783, 0.6989], ["O", 0.6214, 0.4936, 0.8288], ["O", 0.0148, 0.2358, 0.8924], ["Ta", 0.3433, 0.7558, 0.0191], ["O", 0.0017, 0.4367, 0.389], ["O", 0.3626, 0.9135, 0.0498], ["Y", 0.5778, 0.0458, 0.7991], ["O", 0.6661, 0.5227, 0.1213], ["O", 0.0681, 0.0803, 0.3563], ["O", 0.2356, 0.7307, 0.146], ["O", 0.0619, 0.6598, 0.2915], ["Ta", 0.7493, 0.5733, 0.5163], ["O", 0.2573, 0.4829, 0.2649], ["O", 0.3767, 0.8046, 0.8506], ["O", 0.6392, 0.6824, 0.4416], ["O", 0.2523, 0.6257, 0.9303], ["O", 0.2849, 0.0562, 0.4946], ["O", 0.0237, 0.0712, 0.5931], ["O", 0.7728, 0.2895, 0.1835], ["O", 0.5138, 0.1641, 0.9616], ["O", 0.7944, 0.1507, 0.4576], ["O", 0.1423, 0.0603, 0.1164], ["O", 0.4572, 0.9529, 0.677], ["O", 0.1911, 0.0857, 0.8804], ["O", 0.5525, 0.284, 0.1665]]}, "run_times": ["r²SCAN and HSE06 on the channel's crystal in our DFT code (4 atoms): 11 s on 16 vCPUs (Intel Xeon).", "melt, quench and vibrations of the glass with PET-MAD, 6 runs (96 atoms): 1,339 to 1,531 s each on 4 vCPUs (AMD EPYC).", "r²SCAN relaxation of the glass in our DFT code, 6 runs (96 atoms): 94 to 526 s each on 16 vCPUs (AMD EPYC, Intel Xeon).", "levels of the glass in our DFT code, once with HSE06 and twice with dielectric-dependent PBE0, 6 runs (96 atoms): 187 to 313 s each on 16 vCPUs (AMD EPYC, Intel Xeon).", "melt and quench of the insulator on the channel with PET-MAD, 10 runs (279 atoms): 1,312 to 1,697 s each on 16 vCPUs (AMD EPYC).", "r²SCAN relaxation of the stack in our DFT code, 10 runs (369 atoms): 405 to 625 s each on 16 vCPUs (AMD EPYC)."]}